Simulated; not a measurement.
{"formula": "CsTaB2O6", "space_group": "Pmn2_1", "property": "point defect", "of": {"defect": "W on Ta's site"}, "method": {"name": "HSE06 supercell at one k-point, with the atoms held where r²SCAN left them after a search in PBEsol, and corrected for its size", "program": "VASP 6.6.1, with our DFT code for the band gap and the permittivities, and pydefect 0.10.1 for the correction"}, "notes": ["Charges from +1 to −3 were calculated, in a supercell of 80 atoms whose images lie 10.9 Å apart. There, at one mean-value k-point, away from Γ, VASP relaxed 19 defect structures with PBEsol, and then, with r²SCAN, the best at each charge that the defect held. A relaxation stops, often at its first step in the second functional, once it is predicted to gain under 4 meV more in the first or 8 meV in the second, and that gain is counted. One that runs out of steps may have up to 50 meV left. The size correction (after Kumagai and Oba) uses a static permittivity of 10 to 22 by axis.", "Where W has a partly filled d or f shell, its levels are less sure, since its structures and spins come from semilocal functionals, and a hybrid too can misplace such a shell.", "Each charge's spin was chosen at a k-point that splits degenerate levels, and in PBEsol unless another came close there, so a higher one may be the true one. Only the nearest neighbours are listed, so longer bonds may be left out.", "In such a compound of Ta, HSE06's gap may be too wide as well as too narrow, and the levels' depths err with it.", "Spin–orbit coupling is left out, though it is strong in the 5d shell of W, so any level or spin that involves that shell is less sure.", "The remaining notes are on the crystal's structure and ground state.", "In a wide-gap oxide of Ti, V, Nb, Ta, Mo or W, the gap in r²SCAN is typically 0 to 15% below the measured edge of absorption, by our tests."], "caution": "Some of these results are doubtful; see the notes after them.", "values": {"host_band_gap_eV": 4.94, "stable_charges": [1, 0, -1], "transition_levels": [{"charges": "+1/0", "above_valence_band_eV": 3.77, "below_conduction_band_eV": 1.16}, {"charges": "0/-1", "above_valence_band_eV": 4.1, "below_conduction_band_eV": 0.83}]}, "structure": {"cell": {"a": 7.606, "b": 3.91, "c": 9.834}, "sites": [["Cs", "2a", 0, -0.0164, 0], ["Ta", "2a", 0, 0.5592, 0.3852], ["B", "4b", 0.1626, 0.4938, 0.6741], ["O", "2a", 0, 0.0382, 0.3827], ["O", "2a", 0, 0.4806, 0.7402], ["O", "4b", 0.1756, 0.5334, 0.5378], ["O", "4b", 0.1914, 0.5368, 0.2517]], "relaxed_in": "r²SCAN", "starting_structure": "a measured one from the Crystallography Open Database"}, "ground_state": {"method": "r²SCAN", "program": "our DFT code", "energy_above_hull_meV_per_atom": 0, "magnetic_order": "none"}, "notes_on_the_results": {"notes": ["VASP then ran HSE06 on four of the defect's structures and on the perfect cell, with the atoms held. Those are the states that were stable in r²SCAN or might become so, with any other spin that lay lowest in PBEsol but that neither of the two could hold, and the hybrid hasn't tested any other charge. The valence-band top is the perfect cell's highest level, moved by r²SCAN's step from its k-point to the true top, and the gap of 4.9 eV is HSE06's by our DFT code. These values leave out spin–orbit coupling, which narrows the ground state's gap by 0.05 eV.", "As the Fermi level rises through the gap, the defect's charge goes from +1 to 0, then −1. (+1/0) lies 3.77 eV above the valence-band top and 1.16 eV below the conduction-band bottom. (0/−1) lies 4.10 eV above the valence-band top and 0.83 eV below the conduction-band bottom.", "Counting from the valence-band top, the study from r²SCAN's energies, in the same gap, has (+1/0) at 3.94 eV; (0/−1) at 4.23 eV.", "At a charge of +1, it has 6 O at 1.80 to 1.96 Å, where Ta had 6 O at 1.87 to 2.04 Å. At a charge of 0, with one unpaired electron and 83% of the atoms' spin on one W, it has 6 O at 1.93 to 1.98 Å, where Ta had 6 O at 1.87 to 2.04 Å. At a charge of −1, with two unpaired electrons and 83% of the atoms' spin on one W, it has 6 O at 1.96 to 2.01 Å, where Ta had 6 O at 1.87 to 2.04 Å.", "At a charge of −1, HSE06 leaves a force of 1.0 eV/Å, net of any in the perfect cell, on an atom, so that state might gain up to some tenths of an eV by relaxing."], "on_the_method": {"known_error": "Twenty donors' levels were 0.13 eV from measured ones on average, but the eight deeper than 0.1 eV were 0.3 off and the worst 1.2."}}, "run_times": {"this_property": ["Our DFT code, r²SCAN single point (20 atoms, 36 k-points): 14 s on 4 vCPUs (AMD EPYC).", "Our DFT code, HSE06 single point with band energies (20 atoms, 20 k-points, bands at 3 k-points): 68 s on 16 vCPUs (AMD EPYC).", "Our DFT code, r²SCAN single point with band energies (20 atoms, 72 k-points, bands at 4 k-points): 21 s on 4 vCPUs (AMD EPYC).", "Our DFT code, r²SCAN DFPT Γ-point phonons, permittivity and Born charges with their ground state (20 atoms, 36 k-points, further k-points of its own for the field's response): 64 s on 16 vCPUs (AMD EPYC).", "pydefect, finite-size charge corrections, 24 runs: 2 to 4 s each on 4 vCPUs (AMD EPYC), summing to 61 s.", "Its runs, timed or not, include those on the perfect crystal, and the semilocal search for the defect's structures."]}}